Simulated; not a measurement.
{"formula": "Dy3SbO3", "space_group": "C2/m", "property": "dielectric response", "method": {"name": "r²SCAN perturbation theory, at 0 K", "program": "our DFT code", "known_error": "In our tests against measurements, in r²SCAN, electronic permittivities of main-group and closed-shell compounds were typically 4% too high (65 crystals), and static ones from 20 to 40 were 16% off (20, mostly measured at room temperature); in oxides with 4f in the core, three electronic ones were within 7% and four static ones under 30 were 1 to 22% off."}, "notes": ["In our tests on crystals that have gaps under 1.5 eV and no Pb or Bi, the electronic permittivity was up to 40% off.", "The indices and the reflectance, at normal incidence, hold well below the gap and above the vibrations, and the polarisability is by Clausius and Mossotti's relation. A single permittivity is a mean over directions, and the single index and the reflectance follow from the mean electronic permittivity. The principal indices are listed lowest first, and the birefringence is their spread.", "Tensors have x along a and y in the plane of a and b, and a Born tensor is that of the atom at its site's listed position, with a row for each direction of the field. An element's sites are numbered in the structure's order.", "The listed frequencies are harmonic, at Γ and transverse, with each degenerate set given once. Stability away from Γ wasn't calculated.", "The values leave out spin–orbit coupling.", "The remaining notes are on the crystal's structure and ground state.", "Dy is calculated as trivalent, with its 4f electrons held in the core, so their moment and levels are left out. Its PAW file is pslibrary's, regenerated with an added f projector that was set by agreement with VASP.", "The ground state's values with spin–orbit coupling are our DFT code's without it, plus the changes that VASP finds in r²SCAN, since our DFT code can't add it with our PAW files that hold 4f electrons in the core."], "caution": "Some of these results are doubtful; see the notes after them.", "values": {"static_permittivity": 24.5, "electronic_permittivity": 8.05, "ionic_permittivity": 16.5, "refractive_index": 2.84, "principal_refractive_indices": [2.509, 2.666, 3.28], "birefringence": 0.771, "reflectance_below_the_gap": 0.229, "electronic_polarisability_Å3_per_formula_unit": 21.6, "static_permittivity_tensor": [[19.3, 0, -0.6], [0, 28.8, 0], [-0.6, 0, 25.5]], "electronic_permittivity_tensor": [[6.33, 0, 0.17], [0, 10.8, 0], [0.17, 0, 7.07]], "born_charges_e": [{"site": "Dy1", "mean": 3.97, "tensor": [[4.38, 0, 0.01], [0, 4.46, 0], [0.08, 0, 3.08]]}, {"site": "Dy2", "mean": 4.25, "tensor": [[3.09, 0, 0.38], [0, 4.74, 0], [0.39, 0, 4.93]]}, {"site": "Dy3", "mean": 4.26, "tensor": [[4.52, 0, -0.49], [0, 4.69, 0], [-0.23, 0, 3.57]]}, {"site": "Sb", "mean": -2.95, "tensor": [[-2.19, 0, -0.1], [0, -4.15, 0], [-0.07, 0, -2.5]]}, {"site": "O1", "mean": -3.08, "tensor": [[-3.95, 0, -0.22], [0, -3.23, 0], [-0.42, 0, -2.06]]}, {"site": "O2", "mean": -3.06, "tensor": [[-3.79, 0, 0.38], [0, -3.09, 0], [0.32, 0, -2.31]]}, {"site": "O3", "mean": -3.39, "tensor": [[-2.06, 0, 0.05], [0, -3.41, 0], [-0.07, 0, -4.7]]}], "infrared_active_frequencies_cm-1": [73, 76, 97, 103, 104, 111, 126, 138, 156, 231, 258, 360, 384, 401, 422, 424, 485, 534], "permittivity_that_each_adds": [0.01, 0.26, 3.31, 2.56, 0.53, 1.38, 0.91, 0.4, 0.8, 0.67, 1.2, 1.86, 0.28, 1.17, 0.8, 0.01, 0.2, 0.12], "other_optical_frequencies_cm-1": [53, 69, 82, 91, 102, 110, 111, 117, 125, 145, 164, 172, 265, 331, 385, 394, 399, 419, 482, 490, 552], "highest_polar_longitudinal_frequency_cm-1": 585}, "structure": {"cell": {"a": 13.045, "b": 3.853, "c": 11.672, "beta": 118.55}, "sites": [["Dy", "4i", 0.1203, 0, 0.4414], ["Dy", "4i", 0.129, 0, 0.9001], ["Dy", "4i", 0.3442, 0, 0.7934], ["Sb", "4i", 0.3802, 0, 0.3189], ["O", "4i", 0.063, 0, 0.195], ["O", "4i", 0.3106, 0, 0.5908], ["O", "4i", 0.3376, 0, 0.9865]], "relaxed_in": "r²SCAN", "starting_structure": "a calculated one from the Materials Project"}, "ground_state": {"method": "r²SCAN", "program": "our DFT code", "energy_above_hull_meV_per_atom": 34, "magnetic_order_without_4f_moments": "none"}, "notes_on_the_results": {"notes": ["The k-mesh may be coarse for the vibrations. It wasn't refined further, since a small error in their forces would change the static permittivity by under 4%.", "The least direct gap is only 1.19 eV in r²SCAN, whose gaps are usually too narrow, so the electronic permittivity and the figures that grow with it may be too large. In our tests r²SCAN's ε∞ was 7% above measurement in GaAs, but 29% in Cu₂O, whose band edge has d states.", "Of the 16.5 that the ions add to the mean permittivity, 3.31 comes from the vibration at 97 cm⁻¹ (kinetic energy 66% Sb and 33% Dy), 2.56 from that at 103 cm⁻¹ (56% Dy, 33% Sb and 12% O) and 1.86 from that at 360 cm⁻¹ (93% O). The lowest vibration that adds 0.1 or more is at 76 cm⁻¹ (95% Dy), and adds 0.26. The polar vibrations' mean frequency, weighted by what each adds and taken over inverse squares, is 130 cm⁻¹.", "The lowest optical vibration's kinetic energy is 81% Dy and 16% Sb, and the highest one's 99% O.", "The structure's symmetry forbids piezoelectricity.", "The remaining notes are on the crystal's structure and ground state.", "At its size, the gap in r²SCAN is typically 20 to 40% too narrow, by our tests, and can be under half the real one."]}, "run_times": {"this_property": ["Our DFT code, r²SCAN DFPT Γ-point phonons, permittivity and Born charges with their ground state (14 atoms, 108 k-points, 1,152-point k-mesh for the field's response in a reduced basis): 23 min on 16 vCPUs (AMD EPYC)."]}}